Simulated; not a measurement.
{"formula": "La6Ir2Se3S", "space_group": "C2/m", "property": "Bader charges", "method": {"name": "r²SCAN+rVV10, with Bader's analysis of the density", "program": "our DFT code", "known_error": "In our tests on over 100 crystals, our DFT code's and VASP's mean charges of an element differed by 0.01 e in the median, and by about 0.3 e at most, in perchlorates, where our DFT code's match a calculation with all the electrons."}, "notes": ["Sites are numbered by element in the order of the structure's list, and are given only where an element's atoms differ by 0.05 e or more.", "A Bader charge is not an oxidation state: in a salt it's usually smaller, and in an alloy it also counts how the atoms share the space.", "Our own script averages the atoms' charges, and gives any maximum of the density on a bond between two like atoms of a non-metal or metalloid to those atoms.", "Electrons between the atoms, as in an electride, count as an atom's unless the density has a maximum there.", "The values leave out spin–orbit coupling."], "structure": {"cell": {"a": 18.788, "b": 4.191, "c": 8.74, "beta": 105.81}, "sites": [["La", "4i", 0.1677, 0, 0.608], ["La", "4i", 0.1728, 0, 0.0717], ["La", "4i", 0.4897, 0, 0.2492], ["Ir", "4i", 0.334, 0, 0.1677], ["Se", "2a", 0, 0, 0], ["Se", "4i", 0.3397, 0, 0.6606], ["S", "2c", 0, 0, 0.5]], "relaxed_in": "r²SCAN+rVV10", "starting_structure": "a calculated one from the Alexandria database"}, "values": {"mean_charges_e": {"La": 1.58, "Ir": -1.94, "Se": -1.37, "S": -1.45}, "charges_of_unlike_sites_e": {"La1": 1.6, "La2": 1.51, "La3": 1.62}, "mean_basin_volumes_Å3": {"La": 22.5, "Ir": 32.9, "Se": 33.7, "S": 29.3}}, "ground_state": {"method": "r²SCAN+rVV10", "program": "our DFT code", "energy_above_hull_meV_per_atom": 5, "magnetic_order": "none"}, "run_times": {"this_property": ["Our DFT code, r²SCAN+rVV10 single point with Bader charges (12 atoms, 288 k-points): 27 s on 16 vCPUs (AMD EPYC)."]}}